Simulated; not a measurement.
{"formula": "YbOs2P2", "space_group": "I4/mmm", "property": "Bader charges", "method": {"name": "r²SCAN, with Bader's analysis of the density", "program": "our DFT code", "known_error": "In our tests on over 100 crystals, our DFT code's and VASP's mean charges of an element differed by 0.01 e in the median, and by about 0.3 e at most, in perchlorates, where our DFT code's match a calculation with all the electrons."}, "notes": ["A Bader charge is not an oxidation state: in a salt it's usually smaller, and in an alloy it also counts how the atoms share the space.", "Our own script averages the atoms' charges, and gives any maximum of the density on a bond between two like atoms of a non-metal or metalloid to those atoms.", "Electrons between the atoms, as in an electride, count as an atom's unless the density has a maximum there.", "The values leave out spin–orbit coupling.", "The remaining notes are on the crystal's structure and ground state.", "r²SCAN binds trivalent Yb too weakly, by about 0.6 eV for each Yb atom beyond its usual error, and divalent YbCl₂ by 0.4, in our tests against measurement. It also puts Yb's filled 4f levels too high, which narrows the gap of a compound of divalent Yb or closes it."], "caution": "The crystal's structure or ground state is in some doubt; see the notes after the results.", "values": {"mean_charges_e": {"Yb": 1.48, "Os": -0.41, "P": -0.34}, "mean_basin_volumes_Å3": {"Yb": 14.3, "Os": 17.6, "P": 14.5}}, "structure": {"cell": {"a": 4.07, "c": 9.493}, "sites": [["Yb", "2a", 0, 0, 0], ["Os", "4d", 0, 0.5, 0.25], ["P", "4e", 0, 0, 0.3723]], "relaxed_in": "r²SCAN", "starting_structure": "a calculated one from the Open Quantum Materials Database"}, "ground_state": {"method": "r²SCAN", "program": "our DFT code", "energy_above_hull_meV_per_atom": 0, "magnetic_order": "none"}, "notes_on_the_results": {"notes": ["The remaining notes are on the crystal's structure and ground state.", "Spin–orbit coupling takes the ground state's density of states at the Fermi level from 0.46 to 0.72 per eV per atom. So large a change may come from a sharp peak, and is then unreliable."]}, "run_times": {"this_property": ["Our DFT code, r²SCAN single point with Bader charges (5 atoms, 1,152 k-points): 11 s on 4 vCPUs (AMD EPYC)."]}}